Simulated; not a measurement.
{"formula": "KMnF4·H2O", "space_group": "C2/c", "property": "Bader charges", "method": {"name": "r²SCAN+U (U = 1.7 eV on Mn), with Bader's analysis of the density", "program": "our DFT code", "known_error": "In our tests on over 100 crystals, our DFT code's and VASP's mean charges of an element differed by 0.01 e in the median, and by about 0.3 e at most, in perchlorates, where our DFT code's match a calculation with all the electrons."}, "notes": ["Sites are numbered by element in the order of the structure's list, and are given only where an element's atoms differ by 0.05 e or more.", "A Bader charge is not an oxidation state: in a salt it's usually smaller, and in an alloy it also counts how the atoms share the space.", "Our own script averages the atoms' charges, and gives any maximum of the density on a bond between two like atoms of a non-metal or metalloid to those atoms.", "The remaining notes are on the crystal's structure and ground state.", "In our tests on five chlorides and bromides, the gap in r²SCAN with a U was up to 1.5 eV too narrow. We have tested no fluoride, whose gap may be several eV too narrow.", "r²SCAN+U can choose the wrong magnetic order, or give one to a crystal that really has none."], "values": {"mean_charges_e": {"K": 0.91, "Mn": 2.02, "O": -1.24, "H": 0.65, "F": -0.75}, "charges_of_unlike_sites_e": {"F1": -0.75, "F2": -0.74, "F3": -0.79, "F4": -0.71}, "mean_basin_volumes_Å3": {"K": 19.5, "Mn": 7.6, "O": 16.6, "H": 1.7, "F": 14.9}}, "structure": {"cell": {"a": 13.706, "b": 6.181, "c": 10.332, "beta": 103.42}, "sites": [["K", "8f", 0.0784, 0.2392, 0.4432], ["Mn", "4c", 0.25, 0.25, 0], ["Mn", "4e", 0, 0.7468, 0.25], ["O", "8f", 0.2389, 0.3165, 0.1976], ["H", "8f", 0.1804, 0.4052, 0.2003], ["H", "8f", 0.2035, 0.1059, 0.7496], ["F", "8f", 0.069, 0.4689, 0.6826], ["F", "8f", 0.073, 0.0394, 0.6886], ["F", "8f", 0.1013, 0.2416, 0.9404], ["F", "8f", 0.2476, 0.4642, 0.4643]], "relaxed_in": "r²SCAN+U (U = 1.7 eV on Mn)", "starting_structure": "a measured one from the Crystallography Open Database"}, "ground_state": {"method": "r²SCAN+U", "program": "our DFT code", "energy_above_hull_meV_per_atom": 3, "magnetic_order": "ferrimagnetic"}, "run_times": {"this_property": ["Our DFT code, r²SCAN+U single point with Bader charges (36 atoms, 108 k-points, spin-polarised): 68 s on 16 vCPUs (AMD EPYC)."]}}